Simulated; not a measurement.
{"material": "amorphous In₆₈Al₂₀Si₆Sn₆ oxide", "nominal_atomic_percent": {"Al": 7.81, "In": 26.56, "O": 60.94, "Si": 2.34, "Sn": 2.34}, "how_its_cells_were_made": "The learned potential PET-MAD-S 1.6 cooled 6 melts of about 99 atoms (starting temperature 3200 to 3500 K) at 69 to 78 K/ps, with its pressure corrected to DFT's, to 45% of their starting temperature, and then to 300 K in a few ps. VASP, in r²SCAN+rVV10 without spin, then relaxed each glass's atoms and volume at 0 K. Springs kept the hot anions from pairing. So fast a quench leaves more disorder than a real glass has, and the composition may really crystallise or unmix.", "cells": 6, "density": {"method": "The volume that VASP's r²SCAN+rVV10 gave after the learned potential's quench.", "known_error": "It was 4% from the measured density (root mean square) in 45 oxide glasses and dense films.", "g_per_cm3": 5.98}, "thermal_conductivity": {"method": "Calculated by the harmonic theory of Allen and Feldman, in r²SCAN+rVV10 without spin, by our plane-wave PAW DFT code. That relaxed each cell's atoms again at its volume, to 0.003 eV/Å, and found its force constants by perturbation theory, at 500 eV and Γ. They were interpolated to 4×4×4 wavevectors, with the long-ranged forces of the Born charges. A mode's diffusivity sums its couplings to the others by the heat flux, and we gave that sum's delta function a Gaussian's standard deviation of 1.1 to 1.2 meV, which is four spacings of the lower half of the modes. The modes have Bose–Einstein statistics, and the structure is frozen at every temperature. Anharmonicity, the long free paths of sound waves, any electrons' heat and a film's interfaces are left out.", "known_error": "It usually reads low, and it failed its check on films. For about 55 bulk oxide glasses at room temperature, it gave a median 0.8 of the measured value, and 0.65 to 1.1 for eight in ten. About a quarter of those were measured as diffusivities, which we multiplied by our own heat capacities. For 19 oxide and nitride films the median was 0.8 too, but that range was 0.5 to 1.6, and it predicted the changes between one laboratory's films no better than assuming none. In–Zn and In–Ga–Zn oxides read 0.45 to 0.75, and no oxide of Hf or Zr could be checked. Other temperatures are nearly unchecked, and the cold values can be much lower still, as Si₃N₄'s was at 100 K.", "numerical_tests": "In tests on three to fourteen oxide cells each, other k-points, a higher cutoff or HSE06 moved the value at 300 K by under 2%. Twice the atoms moved Al₂O₃'s by 2%, and SiO₂'s by −1 ± 8%. VASP's force constants, with our own sum, agreed within 3% in two cells.", "cautions": ["Some of these results are doubtful; see the notes after them."], "at_300_k_w_per_m_k": 0.751, "its_standard_error_over_the_cells": 0.01, "by_cell_at_300_k_w_per_m_k": {"1": 0.733, "2": 0.705, "3": 0.783, "4": 0.779, "5": 0.72, "6": 0.789}, "thermal_diffusivity_at_300_k_mm2_per_s": 0.308, "by_temperature_w_per_m_k": {"100 K": 0.407, "150 K": 0.543, "200 K": 0.639, "250 K": 0.705, "300 K": 0.751, "400 K": 0.808, "500 K": 0.838, "600 K": 0.856}, "notes_on_the_results": {"cautions": ["In cell 4, the Bragg reflections are near or over our limit for a glass, so there may be some crystalline order."]}}, "minimum_thermal_conductivity": {"method": "Cahill and Pohl's formula, for comparison, with the speeds of sound from Voigt's averages of VASP's r²SCAN+rVV10 elastic constants. For those a learned potential proposed how the ions follow a strain.", "known_error": "For about 75 oxides and nitrides, the value at 300 K was a median 1.0 times the measured one, and 0.7 to 1.6 for eight in ten. Such cells' Young's moduli average about a fifth under the measured ones, so the speeds are probably a tenth low.", "longitudinal_and_transverse_speeds_km_per_s": [5.23, 2.62], "at_300_k_w_per_m_k": 0.95, "at_high_temperature_w_per_m_k": 1.1}, "thermodynamics": {"method": "Our harmonic sums over the same r²SCAN+rVV10 modes of our DFT code, at constant volume.", "known_error": "They weren't checked against measurements. They leave out anharmonicity, expansion, the glass transition and the configurational entropy.", "heat_capacity_j_per_g_k": {"100 K": 0.172, "150 K": 0.255, "200 K": 0.321, "250 K": 0.371, "300 K": 0.408, "400 K": 0.455, "500 K": 0.483, "600 K": 0.499}, "vibrational_entropy_at_300_k_j_per_k_and_mole_of_atoms": 19.9, "zero_point_energy_mev_per_atom": 69.5}, "vibrations": {"method": "Our sums over the same harmonic r²SCAN+rVV10 modes and Allen–Feldman diffusivities of our DFT code, with the cells pooled. A participation ratio is 1 where all atoms share a mode's energy equally.", "known_error": "They weren't checked against measurements. In four cells of various glasses, VASP's wavenumbers agreed within about 5 cm⁻¹ (root mean square). So small a cell describes the lowest band poorly, and overstates a localised mode's participation ratio.", "columns": ["per cent of the modes", "their mean diffusivity in mm²/s", "per cent of the conductivity at 300 K", "their mean participation ratio at Γ", "per cent of the infrared intensity at Γ, by the Born charges of every cell"], "by_wavenumber_per_cm": {"0 to 100": [9.5, 0.554, 22.7, 0.23, 1.2], "100 to 200": [19.5, 0.383, 31.1, 0.32, 6.0], "200 to 300": [14.9, 0.264, 15.2, 0.36, 11.2], "300 to 400": [13.5, 0.229, 10.6, 0.32, 15.7], "400 to 500": [13.2, 0.256, 10.1, 0.31, 23.7], "500 to 600": [12.3, 0.231, 7.1, 0.26, 14.9], "600 to 700": [7.9, 0.14, 2.3, 0.15, 8.7], "700 to 800": [4.3, 0.085, 0.6, 0.07, 6.5], "800 to 900": [2.7, 0.057, 0.2, 0.05, 5.4], "900 to 1000": [1.9, 0.05, 0.1, 0.04, 5.8], "1000 to 1100": [0.2, 0.022, 0.0, 0.02, 0.7], "1100 to 1200": [0.1, 0.011, 0.0, 0.02, 0.2]}}, "dielectric_response": {"method": "Perturbation theory in r²SCAN+rVV10 by our DFT code, on a shifted 2×2×2 mesh, with the ions' part from the harmonic modes at Γ. One soft mode can dominate that part in a cell, so these are medians over every cell.", "known_error": "These weren't themselves checked against measurements. In 356 oxide cells both constants were a median 2% above those of a method in VASP, whose static constant erred by about 25% against measured oxides. That one was 1.6 to 1.8 times too high for five of nine films with much La or Zr, and only 0.4 to 0.6 of the four highest measured constants, those of Nb₂O₅, SrTa₂O₆, LaLuO₃ and a bismuth borate.", "electronic_dielectric_constant": 3.94, "static_dielectric_constant": 14.2, "mean_born_charges_e": {"Al": 2.85, "In": 3.24, "O": -2.06, "Si": 3.28, "Sn": 3.96}}, "run_times": ["r²SCAN+rVV10 relaxation, perturbation theory with a field and Allen–Feldman sums in our DFT code, 6 runs (97 to 100 atoms): 578 to 689 s each on 16 vCPUs (AMD EPYC)."]}